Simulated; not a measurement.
{"formula": "Sc2HfZr4Ti", "space_group": "P4/mmm", "property": "orbital make-up of the electronic states", "method": {"name": "r²SCAN, with Löwdin's projections of the states", "program": "our DFT code", "known_error": "In our tests on 61 crystals, our DFT code and VASP agreed within 0.05 eV on a centre and 1 point on a share nine times in ten, but another choice of orbitals often changes a share by 10 to 60% of itself, and typically moves a centre by 0.1 eV, or by 0.3 for an early metal's d and 0.7 for a metal's p."}, "notes": ["Our DFT code projects the states on free atoms' orbitals, made orthogonal by Löwdin's method, and our own script averages over energy, so counts and shares are approximate.", "A shell's centre is the mean energy of the middle 80% of its filled states, over all its element's atoms, and its marks are the means around their 10% and 90% points. Its count includes its share of the bonds, so a formally empty shell has one too.", "Energies are from the Fermi level, and states are counted down to −17 eV. A shell may have gaps between its marks, so its centre is a mean and needn't be a level. Weight in a distant band can pull a mark far out, and the centre too.", "Densities of states are of both spins, and are converged to about 5%, except beside narrow peaks and in dips. Those at the Fermi level are averaged over about 0.1 eV, so beside a steep edge they take in its tail.", "The rest of the states lies in shells that aren't named, such as most elements' outer s, or in no orbital, as between the atoms. Most metals' empty p shells aren't projected on, so their neighbours' counts and shares take in part of that weight.", "The d shell of Sc is wide enough to take in part of the neighbours' states, so its weight in the filled states and at the Fermi level can be too high.", "These states are calculated without spin–orbit coupling, which would split Hf 5d.", "The remaining notes are on the crystal's structure and ground state.", "r²SCAN can give a metal moments that are too large, or that the real one lacks, and can choose the wrong order."], "caution": "The crystal's structure or ground state is in some doubt; see the notes after the results.", "values": {"filled_shells": {"Sc 3d": {"electrons_per_atom": 1.8, "centre_eV": -1.23, "lower_mark_eV": -2.5, "upper_mark_eV": -0.2}, "Hf 5d": {"electrons_per_atom": 3.0, "centre_eV": -1.33, "lower_mark_eV": -2.5, "upper_mark_eV": -0.3}, "Zr 4d": {"electrons_per_atom": 3.2, "centre_eV": -1.28, "lower_mark_eV": -2.6, "upper_mark_eV": -0.3}, "Ti 3d": {"electrons_per_atom": 2.8, "centre_eV": -1.05, "lower_mark_eV": -2.1, "upper_mark_eV": -0.2}}, "states_at_the_fermi_level_per_eV_per_atom": 1.33, "mean_states_per_eV_per_atom_in_ranges_from_the_fermi_level": {"−1.5 to 0 eV": 1.3, "−0.3 to 0 eV": 1.31, "0 to 0.3 eV": 1.25, "0 to 1.5 eV": 1.35}, "shares_at_the_fermi_level_percent": {"Zr 4d": 49, "Sc 3d": 16, "Ti 3d": 10, "Hf 5d": 8, "the rest": 16}, "states_at_the_fermi_level_per_eV_per_atom_of_its_element": {"Sc 3d": 0.87, "Hf 5d": 0.89, "Zr 4d": 1.3, "Ti 3d": 1.1}}, "structure": {"cell": {"a": 4.503, "c": 8.957}, "sites": [["Sc", "1a", 0, 0, 0], ["Sc", "1d", 0.5, 0.5, 0.5], ["Hf", "1b", 0, 0, 0.5], ["Zr", "4i", 0, 0.5, 0.2482], ["Ti", "1c", 0.5, 0.5, 0]], "relaxed_in": "r²SCAN", "starting_structure": "a calculated one from the Alexandria database"}, "ground_state": {"method": "r²SCAN", "program": "our DFT code", "energy_above_hull_meV_per_atom": 109, "magnetic_order": "antiferromagnetic"}, "notes_on_the_results": {"notes": ["Within 1.5 eV of the Fermi level the density of states, per eV and atom and averaged over about 0.1 eV, is highest (1.63) at +0.55 eV. Within 1.5 eV of the Fermi level it is lowest (1.08) at −0.35 eV.", "The remaining notes are on the crystal's structure and ground state.", "In its magnetic order, a distortion shifts atoms by up to 0.02 Å, which is averaged out in the structure that is given."]}, "run_times": {"this_property": ["Our DFT code, r²SCAN single point with density of states (16 atoms, 200 k-points, 960-point k-mesh for the density of states, spin-polarised): 3.1 min on 16 vCPUs (Intel Xeon)."]}}